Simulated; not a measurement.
{"formula": "K3Y2PuSe6", "space_group": "C2/m", "property": "Bader charges", "method": {"name": "r²SCAN+rVV10, with Bader's analysis of the density", "program": "our DFT code", "known_error": "In our tests on over 100 crystals, our DFT code's and VASP's mean charges of an element differed by 0.01 e in the median, and by about 0.3 e at most, in perchlorates, where our DFT code's match a calculation with all the electrons."}, "notes": ["A Bader charge is not an oxidation state: in a salt it's usually smaller, and in an alloy it also counts how the atoms share the space.", "Our own script averages the atoms' charges, and gives any maximum of the density on a bond between two like atoms of a non-metal or metalloid to those atoms.", "The values leave out spin–orbit coupling.", "The remaining notes are on the crystal's structure and ground state.", "A partly filled 5f shell has several states in r²SCAN, and a calculation can end in one that is up to 0.1 eV per atom above the lowest, with another gap and another ranking of the magnetic orders.", "r²SCAN puts the filled 5f levels of plutonium too high and the empty ones too low, so the real gap may be much wider than r²SCAN's.", "With spin–orbit coupling a gap in r²SCAN+rVV10 is usually too narrow, so it needn't be nearer the real one than the gap without.", "r²SCAN+rVV10 can choose the wrong magnetic order, or give one to a crystal that really has none."], "caution": "The crystal's structure or ground state is in some doubt; see the notes after the results.", "structure": {"cell": {"a": 7.321, "b": 12.634, "c": 7.922, "beta": 107.92}, "sites": [["K", "2a", 0, 0, 0], ["K", "4g", 0, 0.3342, 0], ["Y", "4h", 0, 0.1667, 0.5], ["Pu", "2d", 0, 0.5, 0.5], ["Se", "4i", 0.2306, 0, 0.7087], ["Se", "8j", 0.239, 0.3309, 0.7087]], "relaxed_in": "r²SCAN+rVV10", "starting_structure": "a calculated one from the Alexandria database"}, "values": {"mean_charges_e": {"K": 0.8, "Y": 1.98, "Pu": 1.75, "Se": -1.35}, "mean_basin_volumes_Å3": {"K": 21.3, "Y": 15.4, "Pu": 21.6, "Se": 38.7}}, "ground_state": {"method": "r²SCAN+rVV10", "program": "our DFT code", "energy_above_hull_meV_per_atom": 1, "magnetic_order": "ferromagnetic", "kind_of_order_is_decided_in_this_method": false}, "notes_on_the_results": {"notes": ["The remaining notes are on the crystal's structure and ground state.", "The ground state's moments on plutonium are the spins alone, without the orbital moments that spin–orbit coupling brings. The real moments on plutonium, and their order, may be quite different, or they may vanish.", "The magnetic order is undecided, since the lowest states are too close to rank with confidence. The spins lie 7.3 Å or more apart and hardly couple, so they would be paramagnetic at all but the lowest temperatures."]}, "run_times": {"this_property": ["Our DFT code, r²SCAN+rVV10 single point with Bader charges (12 atoms, 180 k-points, spin-polarised): 57 s on 16 vCPUs (AMD EPYC)."]}}